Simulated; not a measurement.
{"formula": "VCl3", "space_group": "P-1", "property": "lattice thermal conductivity", "of": {"temperature_K": 300}, "method": {"name": "the phonons' Boltzmann equation with three-phonon, four-phonon and isotope scattering but none by spins, and wave-like tunnelling between branches, on forces from r²SCAN+U+rVV10", "program": "The DFT code, phono3py 4.13 and FourPhonon 1.3, with our own scripts for the force constants", "known_error": "In our test of r²SCAN+rVV10 near 300 K on 14 crystals of layers or chains, and none of molecules, it was typically a factor of 1.4 from the measured value, and mostly too high. None of those was a metal or a magnet, or held hydrogen."}, "notes": ["The conductivity is a mean over directions, for the perfect lattice as it is at 0 K, whether or not that survives to this temperature.", "The force constants were fitted to the forces in 86 randomly displaced supercells, with Born charges found by perturbation theory with PBEsol+U, on the crystal as relaxed in that, with a U of 2.4 eV on V.", "Across weak bonds the value is the least sure: in three layered crystals, other random supercells moved it by 11 to 24%, and the ratio of the best direction to the worst by up to 37%.", "The forces are those of the antiferromagnetic state that was calculated, at 0 K. Heat that the spins carry is left out, and so is their scattering of phonons. That scattering would lower the lattice's part, above all where the spins are disordered. In our test at 300 K, MnF₂, MnO and MnTe, and NiO and Fe₂O₃ with a U, came out at 0.7 to 1.4 times their measured conductivities, but Cr₂O₃ at 3.4 times.", "The strongest bonds set the cubic forces' share, which says little of a loosely held atom.", "The carriers' medians are weighted by the heat that each mode carries, and that of the free path needn't be the product of the other two. These medians follow whichever modes still carry the heat, so more scattering can raise them.", "The carriers' speed along a direction is only its part that way, and the figures that name no direction are of the mean.", "Branches are counted from the lowest at each wavevector.", "The phonons' mesh has 1,331 wavevectors, and a listed mode's share of the heat is that of all its equivalent wavevectors together. The modes nearest Γ also stand for the longer waves that the mesh misses, so their shares, and those of the lowest frequencies, depend on the mesh.", "Tunnelling between branches is in the conductivity, and is left out of the shares of the heat and of the medians.", "An element's sites are numbered in the order in which the structure lists them.", "The heat capacity and the diffusivity too are the vibrations' alone.", "Wavevectors q are in the reciprocal axes of the conventional cell.", "The remaining notes are on the crystal's structure and ground state.", "In our tests on five chlorides and bromides, the gap in r²SCAN with a U was up to 1.5 eV too narrow.", "r²SCAN+U+rVV10 can choose the wrong magnetic order, or give one to a crystal that really has none.", "With a U, an order of the d orbitals can distort a crystal far more than it really does."], "caution": "Some of these results are doubtful; see the notes after them.", "structure": {"cell": {"a": 6.045, "b": 6.046, "c": 6.729, "alpha": 64.07, "beta": 63.37, "gamma": 61.17}, "sites": [["V", "2i", 0.1708, 0.171, 0.0005], ["Cl", "2i", 0.0661, 0.4189, 0.2364], ["Cl", "2i", 0.2229, 0.9326, 0.7671], ["Cl", "2i", 0.4251, 0.7763, 0.2366]], "relaxed_in": "r²SCAN+U+rVV10 (U = 1 eV on V)", "starting_structure": "a measured one from the Crystallography Open Database"}, "values": {"conductivity_W_per_m_K": 4.3, "conductivity_by_axis_W_per_m_K": {"a": 6.0, "b": 5.7, "c": 2.2}, "principal_conductivities_W_per_m_K": [0.98, 5.6, 6.2], "isotopically_pure_conductivity_W_per_m_K": 4.3, "conductivity_in_100_nm_grains_W_per_m_K": 3.1, "conductivity_by_axis_within_one_100_nm_grain_W_per_m_K": {"a": 4.2, "b": 4.1, "c": 1.6}, "frequency_below_which_heat_is_carried_in_100_nm_grains_cm-1": {"50%": 62, "90%": 146}, "percent_of_heat_by_the_lowest_three_branches_in_100_nm_grains": 73, "lattice_thermal_diffusivity_mm2_per_s": 2.6, "isochoric_heat_capacity_MJ_per_m3_K": 1.63, "heat_carriers": {"median_free_path_nm": 24, "median_speed_km_per_s": 2.5, "median_lifetime_ps": 8.2, "percent_of_heat_capacity_that_carries_half_the_heat": 2.1}, "heat_carriers_along_the_best_direction": {"median_speed_km_per_s": 2.2, "median_lifetime_ps": 7.5, "percent_of_heat_capacity_that_carries_half_the_heat": 1.6}, "heat_carriers_along_the_worst_direction": {"median_speed_km_per_s": 1.4, "median_lifetime_ps": 14, "percent_of_heat_capacity_that_carries_half_the_heat": 0.36}, "frequency_below_which_heat_is_carried_cm-1": {"50%": 52, "90%": 140}, "percent_of_heat_by_frequency_cm-1": {"0 to 20": 9, "20 to 40": 28, "40 to 60": 23, "60 to 80": 14, "80 to 100": 8, "100 to 120": 4, "120 to 140": 5, "140 to 160": 5, "160 to 180": 1, "over 180": 4}, "percent_of_heat_by_branch": {"1": 17, "2": 26, "3": 37, "4": 2, "5": 3, "6": 1, "7 to 24": 15}, "modes_that_carry_the_most_heat": [{"branch": 3, "at": "q = (1/11, 0, 0)", "equivalent_wavevectors": 2, "frequency_cm-1": 27, "speed_km_per_s": 4.6, "lifetime_ps": 54, "percent_of_heat": 1.8}, {"branch": 3, "at": "q = (1/11, 1/11, 1/11)", "equivalent_wavevectors": 2, "frequency_cm-1": 28, "speed_km_per_s": 4.8, "lifetime_ps": 49, "percent_of_heat": 1.8}, {"branch": 3, "at": "q = (0, 1/11, 0)", "equivalent_wavevectors": 2, "frequency_cm-1": 26, "speed_km_per_s": 4.5, "lifetime_ps": 52, "percent_of_heat": 1.7}, {"branch": 3, "at": "q = (1/11, 1/11, 0)", "equivalent_wavevectors": 2, "frequency_cm-1": 29, "speed_km_per_s": 4.7, "lifetime_ps": 45, "percent_of_heat": 1.5}, {"branch": 3, "at": "q = (1/11, 0, 1/11)", "equivalent_wavevectors": 2, "frequency_cm-1": 28, "speed_km_per_s": 4.5, "lifetime_ps": 47, "percent_of_heat": 1.4}, {"branch": 3, "at": "q = (0, 1/11, 1/11)", "equivalent_wavevectors": 2, "frequency_cm-1": 26, "speed_km_per_s": 4.4, "lifetime_ps": 45, "percent_of_heat": 1.3}, {"branch": 2, "at": "q = (1/11, 0, 0)", "equivalent_wavevectors": 2, "frequency_cm-1": 18, "speed_km_per_s": 2.9, "lifetime_ps": 78, "percent_of_heat": 1.1}, {"branch": 2, "at": "q = (0, 1/11, 0)", "equivalent_wavevectors": 2, "frequency_cm-1": 15, "speed_km_per_s": 2.8, "lifetime_ps": 78, "percent_of_heat": 0.9}], "heat_capacity_weighted_anharmonic_linewidth_percent_of_frequency": 2.0, "cubic_forces_at_classical_thermal_displacements_percent_of_harmonic": 19, "four_phonon_percent_of_heat_carrying_phonons_scattering": 9, "tunnelling_percent_of_conductivity": 4}, "ground_state": {"method": "r²SCAN+U+rVV10", "program": "dft", "energy_above_hull_meV_per_atom": 0, "magnetic_order": "antiferromagnetic"}, "notes_on_the_results": {"notes": ["Those differ slightly, which adds to the error of any difference between the runs, and can by itself fail a check.", "The direction of the lowest principal value lies 1° from the normal to a and b.", "The conductivity would be 11% higher without four-phonon scattering, and 5% lower in the relaxation-time approximation.", "Our own correction for the longest sound waves, which phono3py's mesh samples poorly, gives 8% of the conductivity.", "The grains' walls are taken to scatter every phonon. The conductivity in grains includes 0.15 W/(m K) of tunnelling, which was calculated again with the walls' scattering added to the modes' widths. The values by axis within one grain include tunnelling.", "Tunnelling isn't calculated again for the mean values without four-phonon scattering and with one isotope of each element, but is held at 0.15 W/(m K).", "By the fitted force constants, the lowest optical mode at Γ is 98 cm⁻¹, with 99% of its kinetic energy on Cl (46% on Cl1 and 38% on Cl2); and the lowest mode of the waves that double the cell, at q = (0, 0, 1/2), is 27 cm⁻¹, moving the atoms mostly along a, with 66% of its kinetic energy on Cl (22% on Cl3 and 22% on Cl1) and 34% on V. Under 40 cm⁻¹ the fit can be off by tens of cm⁻¹, and can hide a weak instability. A mode can be low because its atoms are heavy, so these shares needn't show which atom is held most loosely.", "A separate calculation of its harmonic spectrum, by frozen waves, found no imaginary mode at its own wavevectors.", "The remaining notes are on the crystal's structure and ground state.", "The crystal's relaxation began in space group R-3 with 8 atoms in the primitive cell, and didn't keep that symmetry."]}, "run_times": {"this_property": ["Drawing of randomly displaced supercells: 2 s on 4 vCPUs (AMD EPYC).", "r²SCAN+U+rVV10 single point, 89 runs (spin-polarised): from 40 s (48 atoms, 6 k-points) to 5.8 min (80 atoms, 4 k-points) on 16 vCPUs, summing to 3.6 h.", "r²SCAN+U+rVV10 single point (48 atoms, 6 k-points, spin-polarised): 26 min on 16 vCPUs (AMD EPYC).", "PBEsol+U single point, 4 runs (16 atoms, spin-polarised): from 9 s (18 k-points, light settings) to 27 s (32 k-points) on 4 vCPUs (AMD EPYC), summing to 63 s.", "PBEsol+U search for the lowest filling of the orbitals, 2 runs (16 atoms, spin-polarised, light settings): 9 s (6 k-points) and 59 s (12 k-points) on 4 vCPUs (AMD EPYC).", "PBEsol+U relaxation, 3 runs (16 atoms, spin-polarised): from 10 s (24 k-points, 2 steps) to 29 s (32 k-points, 11 steps) on 16 vCPUs (AMD EPYC), summing to 58 s.", "PBEsol+U single point with band energies, 2 runs (16 atoms, 90 k-points, spin-polarised): 15 s (bands at 15 k-points) and 21 s (bands at 103 k-points) on 16 vCPUs (AMD EPYC).", "PBEsol+U DFPT permittivity and Born charges with their ground state (16 atoms, 75 k-points, 144-point k-mesh for the field's response in a reduced basis, spin-polarised): 6.9 min on 16 vCPUs (AMD EPYC).", "phono3py and FourPhonon, phonon Boltzmann transport with three-phonon scattering and randomly sampled four-phonon processes, after a fit of force constants to given forces (8 atoms, 1,331 three-phonon q-points): 12 min on 16 vCPUs (AMD EPYC).", "Together these used 70 vCPU-hours."]}}